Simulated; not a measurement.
{"formula": "K2Sn(NH2)6", "space_group": "R-3", "property": "large polarons", "method": {"name": "r²SCAN, by Fröhlich's model and Feynman's solution of it, from the band masses, the Born charges and the vibrations at Γ", "program": "dft", "known_error": "In our tests on six simple semiconductors and halides, the electrons' coupling lay within 20% of the value that follows from measurements in five (listed by Devreese, arXiv:cond-mat/0004497) and was half of it in CuCl (whose measured phonon we took from memory), and holes, edges of d or f bands and compounds of Pb, Bi or Po weren't tested."}, "notes": ["Spin–orbit coupling is left out. Where an edge is made of the levels of Sn, other than s levels, it can change that carrier's mass severalfold, and the other values change with the mass.", "Masses are in electron masses, at the polar phonons' energy from each band edge, and α is the Fröhlich coupling. The model leaves out short-range forces, which can trap a carrier whatever its α.", "The remaining notes are on the crystal's structure and ground state.", "The gap in r²SCAN is typically 20 to 30% too narrow, by our tests."], "caution": "Some of these results are doubtful; see the notes after them.", "structure": {"cell": {"a": 6.317, "c": 20.026}, "sites": [["K", "6c", 0, 0, 0.178], ["Sn", "3a", 0, 0, 0], ["N", "18f", 0.003, 0.2795, 0.0657], ["H", "18f", 0.0421, 0.7636, 0.2957], ["H", "18f", 0.0692, 0.5534, 0.2584]], "relaxed_in": "r²SCAN", "starting_structure": "a calculated one from the Materials Project"}, "values": {"electron_frohlich_coupling": 2.24, "electron_polaron_binding_meV": 100, "electron_polaron_mass_m_e": 0.7, "hole_frohlich_coupling": 8.15, "hole_polaron_binding_meV": null, "hole_polaron_mass_m_e": null, "mean_longitudinal_polar_phonon_meV": 43}, "ground_state": {"method": "r²SCAN", "program": "dft", "energy_above_hull_meV_per_atom": 0, "magnetic_order": "none"}, "notes_on_the_results": {"notes": ["ε∞ is 2.60 and ε₀ is 4.88, and 1/ε∞ − 1/ε₀, as a mean over directions, is 0.180. The longitudinal polar modes that screen most lie between 19 and 90 meV. One mean stands for them only roughly.", "Electrons, at Γ: the conductivity mass is 0.45, and α uses ⟨√m⟩² = 0.45. Summed over the polar modes, α is 2.24, and with a mean phonon of 43 meV the length √(ħ/2mω) is 14.0 Å. The polaron is bound by 99.5 meV, and its mass is 0.70.", "Holes, at Γ: the conductivity mass is 6.3, and α uses ⟨√m⟩² = 6.0, over 2 bands. Summed over the polar modes, α is 8.15, and with a mean phonon of 43 meV the length √(ħ/2mω) is 3.9 Å. The polaron is bound by 428 meV, and its mass is 330. The bands' mixing, which is left out, would make the polaron heavier. By direction and band, the masses run from about 2.7 to 16 or more, so one mass stands for them only roughly. The polaron's binding and mass count as no value, since so strongly coupled a carrier may well trap itself and hop, which a large polaron's model doesn't describe."]}, "run_times": {"this_property": ["r²SCAN DFPT Γ-point phonons, permittivity and Born charges with their ground state (21 atoms, 81 k-points, further k-points of its own for the field's response): 32 s on 16 vCPUs (AMD EPYC).", "r²SCAN single point with band energies (21 atoms, 50 k-points, bands at 77 k-points): 4 s on 16 vCPUs (AMD EPYC).", "Together these used 9.6 vCPU-minutes."]}}